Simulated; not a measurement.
{"formula": "KCd3Cl7·4H2O", "space_group": "P2_1/m", "property": "spin–orbit splittings at the band edges", "method": {"name": "r²SCAN with spin–orbit coupling", "program": "dft", "known_error": "In our tests on 11 semiconductors with no atom heavier than tellurium, r²SCAN's split-off energies were typically 5% under the measured ones (in Carrier and Wei, arXiv:cond-mat/0403409), while its gaps are usually too narrow, and its spin splittings have had only one test against measurement (Sakano et al., arXiv:1205.3005)."}, "notes": ["The bands, and so the gap, were made self-consistent with spin–orbit coupling, with no atom moved.", "The crystal has an inversion, which with time reversal keeps every level twofold, so no band's spins are split.", "Coordinates of k are in the reciprocal axes of the conventional cell.", "The remaining notes are on the crystal's structure and ground state.", "The gap in r²SCAN+rVV10 is typically 20 to 30% too narrow, by our tests."], "values": {"r²SCAN_gap_without_the_coupling_eV": 4.21, "r²SCAN_gap_with_the_coupling_eV": 4.21, "valence_top_at": "zone-boundary point k = (0.5, 0, 0)", "conduction_bottom_at": "Γ", "valence_spin_splitting_meV": 0, "valence_spin_splitting_coefficient_α_eV_Å": 0, "conduction_spin_splitting_meV": 0, "conduction_spin_splitting_coefficient_α_eV_Å": 0}, "structure": {"cell": {"a": 6.636, "b": 15.994, "c": 6.87, "beta": 91.26}, "sites": [["K", "2e", 0.041, 0.25, 0.6704], ["Cd", "2a", 0, 0, 0], ["Cd", "4f", 0.4955, 0.0956, 0.8305], ["O", "2e", 0.4751, 0.25, 0.3407], ["O", "2e", 0.8781, 0.25, 0.3074], ["O", "4f", 0.3164, 0.1248, 0.5472], ["H", "2e", 0.4188, 0.25, 0.2093], ["H", "2e", 0.623, 0.25, 0.3249], ["H", "4f", 0.0802, 0.7024, 0.7694], ["H", "4f", 0.2735, 0.0755, 0.4737], ["H", "4f", 0.3877, 0.1621, 0.4566], ["Cl", "2e", 0.6174, 0.25, 0.8481], ["Cl", "4f", 0.1778, 0.1415, 0.0333], ["Cl", "4f", 0.1751, 0.55, 0.3293], ["Cl", "4f", 0.3315, 0.5561, 0.8265]], "relaxed_in": "r²SCAN+rVV10", "starting_structure": "a measured one from the Crystallography Open Database"}, "ground_state": {"method": "r²SCAN+rVV10", "program": "dft", "energy_above_hull_meV_per_atom": 0, "magnetic_order": "none"}, "notes_on_the_results": {"notes": ["Without the coupling, neither edge is a threefold level that lies clear of the other bands, so no split-off energy is given."]}, "run_times": {"this_property": ["r²SCAN single point, 2 runs (46 atoms): 12 s (16 k-points) and 19 s (60 k-points) on 16 vCPUs (AMD EPYC).", "r²SCAN single point with band energies, 2 runs (46 atoms, 16 k-points): 18 s (bands at 20 k-points) and 29 s (bands at 47 k-points) on 16 vCPUs (AMD EPYC).", "r²SCAN+SOC single point with band energies (46 atoms, 16 k-points, with a search for the band edges over many further k-points): 39 s on 16 vCPUs (AMD EPYC).", "Together these used 31 vCPU-minutes."]}}